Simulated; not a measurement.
{"formula": "LiTlTcCl6", "space_group": "P-31c", "property": "refractive index and optical absorption", "method": {"name": "r²SCAN+rVV10 by independent particles, moved to HSE06's gap, without excitons, local fields, phonons or spin–orbit coupling", "program": "dft", "known_error": "We have no test on magnets, and in our tests on 54 other crystals with direct gaps over 1.2 eV, it missed the refractive index measured below the gap by 3% on average."}, "notes": ["In a magnet one shift for all transitions is crude, and those within an ion's own shell, which colour many such crystals, are missing. With Tl, spin–orbit coupling could lower the edge by anything from almost nothing to about 1.2 eV, and no value from this spectrum is corrected for that. If p, d or f levels of Tl form a band edge, spin–orbit coupling mixes them, which can brighten a weak or forbidden transition, though not one that parity forbids.", "Spin–orbit coupling, which is left out, may change the gap and this spectrum.", "The onsets share the error of HSE06's gap. In our one test on a magnet of a 4d or 5d metal HSE06's gap was about 2 eV wider than the measured one, and in 44 magnetic insulators of 3d metals it missed by 0.7 eV on average.", "The remaining notes are on the crystal's structure and ground state.", "Without a U, the gap in r²SCAN+rVV10 of a compound with moments on an open d shell can be several times too narrow.", "r²SCAN+rVV10 can choose the wrong magnetic order, or give one to a crystal that really has none."], "caution": "Some of these results are doubtful; see the notes after them.", "values": {"refractive_index_at_long_wavelengths": 2.02, "electronic_permittivity": 4.08, "refractive_index_at_589_nm": 2.16, "refractive_index_at_589_nm_by_polarisation": {"across c": 2.13, "along c": 2.2}, "birefringence_at_long_wavelengths": 0.048, "birefringence_at_589_nm": 0.076, "abbe_number": null, "onset_of_direct_absorption_at_1_per_μm_eV": 2.7, "onset_above_band_gap_eV": 0.09, "onset_of_direct_absorption_at_10_per_μm_eV": 2.81, "direct_absorption_at_589_nm_per_μm": 0, "efficiency_of_an_ideal_solar_cell_0.5_μm_thick_by_direct_absorption_percent": 8.8}, "structure": {"cell": {"a": 6.356, "c": 13.76}, "sites": [["Li", "2c", "1/3", "2/3", 0.25], ["Tl", "2b", 0, 0, 0], ["Tc", "2d", "2/3", "1/3", 0.25], ["Cl", "12i", 0.0194, 0.3761, 0.6505]], "relaxed_in": "r²SCAN+rVV10", "starting_structure": "a calculated one from the Alexandria database"}, "ground_state": {"method": "r²SCAN+rVV10", "program": "dft", "energy_above_hull_meV_per_atom": 57, "magnetic_order": "antiferromagnetic"}, "notes_on_the_results": {"notes": ["Every transition is moved up by 0.77 eV, which makes the least direct gap 2.62 eV, as in HSE06. That is also its band gap, to within 0.02 eV.", "The transition across r²SCAN+rVV10's least direct gap is forbidden or nearly so: its Kane energy 2|p|²/m is under 0.01 eV. The first transition at that point whose mean Kane energy is 1 eV or more lies 1.52 eV higher.", "The polarisations' onsets lie close together: their spread, from where one reaches 1 per μm to where all do, is 0.05 eV.", "Up to 10 eV, the mean ε₂, smoothed by 0.1 eV, has 5 peaks, of which the lowest in energy and the most prominent are 1.8 at 2.9 eV, 3.9 at 4.3 eV, 3.0 at 5.4 eV and 4.8 at 7.3 eV.", "The mean index rises by 0.1839 from 656 to 486 nm, for an Abbe number of 6.3, which doesn't count, since the crystal absorbs at or near those wavelengths.", "Sunlight (AM1.5G) offers 4.9 mA/cm² above the band gap of 2.61 eV, of which a film 500 nm thick on a mirror, with no reflection at its front, absorbs 4.1. With only the radiative loss of a perfect absorber with that gap, a film's efficiency would be 8.8%.", "The order of its spins splits polarisations that the given structure makes alike, so the spread of the onsets is unsure, and the birefringence may owe something to that order."]}, "run_times": {"this_property": ["HSE06 single point with band energies (36 atoms, 6 k-points, bands at 7 k-points, spin-polarised): 2.9 min on 32 vCPUs (Intel Xeon).", "r²SCAN+rVV10 single point with independent-particle optics (36 atoms, 54 k-points, 338 bands, k·p interpolation between the k-points, spin-polarised): 6.4 min on 16 vCPUs (Intel Xeon).", "r²SCAN+rVV10 single point with independent-particle optics (36 atoms, 54 k-points, 1 k-point for the optics, 84 empty bands, spin-polarised): 2.9 min on 16 vCPUs (Intel Xeon).", "Together these used 4.0 vCPU-hours."]}}